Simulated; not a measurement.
{"formula": "SrAg2Te2", "space_group": "Pnma", "property": "band gap", "method": {"name": "HSE06, without phonons or spin–orbit coupling, but for the values that name the coupling", "program": "dft", "known_error": "In our tests on 80 compounds of Cu or Ag, HSE06 missed the measured gap by 0.35 eV on average, and was usually too narrow."}, "notes": ["The change that spin–orbit coupling makes to the gap is from HSE06 made self-consistent with it.", "HSE06's band edges weren't searched for again with the coupling, so its gap with that may really be narrower."], "caution": "The crystal's structure or ground state is in some doubt; see the notes after the results.", "values": {"band_gap_eV": 1.44, "gap_type": "direct", "valence_top_at": "Γ", "conduction_bottom_at": "Γ", "least_direct_gap_eV": 1.44, "band_gap_with_spin_orbit_eV": 1.28, "least_direct_gap_with_spin_orbit_eV": 1.28}, "structure": {"cell": {"a": 10.874, "b": 4.522, "c": 11.517}, "sites": [["Ag", "4c", 0.0461, 0.25, 0.056], ["Ag", "4c", 0.0584, 0.25, 0.5623], ["Sr", "4c", 0.2566, 0.25, 0.2963], ["Te", "4c", 0.302, 0.25, 0.0088], ["Te", "4c", 0.485, 0.25, 0.6987]], "relaxed_in": "r²SCAN+rVV10", "starting_structure": "a guess, made by putting other elements into another crystal's structure, and relaxing or resizing it with learned potentials"}, "ground_state": {"method": "r²SCAN+rVV10", "program": "dft", "energy_above_hull_meV_per_atom": 44, "band_gap_eV": 1.09, "band_gap_with_spin_orbit_eV": 0.97, "magnetic_order": "none"}, "notes_on_the_results": {"notes": ["The remaining notes are on the crystal's structure and ground state.", "Another structure of this formula, one from OQMD in space group P-3m1, lies 23 meV per atom below the crystal.", "The ground state's band edges weren't searched for again with spin–orbit coupling, so its gap with that may be too wide."]}, "run_times": {"this_property": ["HSE06 single point (20 atoms, 32 k-points): 49 s on 32 vCPUs (Intel Xeon).", "HSE06 single point (20 atoms, 8 k-points): 18 s on 16 vCPUs (Intel Xeon).", "HSE06+SOC single point (20 atoms, 8 k-points): 3.2 min on 32 vCPUs (Intel Xeon).", "Together these used 2.2 vCPU-hours."]}}